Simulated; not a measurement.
{"formula": "CdHClF2", "space_group": "P2_1/m", "property": "relaxed structure and formation energy", "method": {"name": "r²SCAN+rVV10", "program": "dft", "known_error": "On layered crystals in our tests, it missed measured formation enthalpies by 0.08 eV per atom and volumes by 1.9% on average; but in 131 F-rich crystals, r²SCAN+rVV10, mostly without a U, made every volume smaller than the measured one, by 6% on average. Its competing phases and elements may have used any of our builds. Put on one zero, their energies agreed within 0.13 meV per atom in nine of ten, but about one magnetic run in fifty ended in another state."}, "notes": ["The hull is built from a list of measured and predicted phases of these elements, in the same method. Most of those were relaxed by a learned potential and then loosely by DFT, which in a few left the potential's cell as it was.", "The formation energy leaves out zero-point energy, which matters with so much hydrogen.", "A label such as F1 counts that element's sites, in the structure's order.", "The formation energy is relative to hcp Cd, H₂ molecules, Cl₂ molecules and F₂ molecules.", "Our list of phases has no other structure of this formula, so none was compared.", "The gap of a halide in r²SCAN+rVV10 is typically 25 to 35% too narrow, by our tests."], "caution": "Some of these results are doubtful; see the notes after them.", "structure": {"cell": {"a": 5.062, "b": 3.921, "c": 6.411, "beta": 104.57}, "sites": [["Cd", "2e", 0.1558, 0.25, 0.2565], ["H", "2e", 0.3847, 0.25, 0.8797], ["Cl", "2e", 0.7281, 0.25, 0.4389], ["F", "2e", 0.109, 0.25, 0.8967], ["F", "2e", 0.5812, 0.25, 0.8819]], "relaxed_in": "r²SCAN+rVV10", "before_relaxation": {"source": "a calculated one from the Alexandria database", "space_group": "P2_1/m", "cell": {"a": 6.07, "b": 3.874, "c": 6.536, "beta": 101.89}, "sites": [["Cd", "2e", 0.0564, 0.25, 0.2532], ["H", "2e", 0.3912, 0.25, 0.9029], ["Cl", "2e", 0.7552, 0.25, 0.4994], ["F", "2e", 0.13, 0.25, 0.9238], ["F", "2e", 0.5379, 0.25, 0.8661]]}}, "values": {"formation_energy_eV_per_atom": -1.825, "energy_above_hull_meV_per_atom": 43, "cohesive_energy_eV_per_atom": 3.18, "band_gap_eV": 3.2, "gap_is_direct": false, "least_direct_gap_eV": 3.41, "density_g_per_cm3": 5.04, "volume_Å3_per_atom": 12.32, "magnetic_order": "none", "dimensions_of_bonding": 3, "is_polar": false, "nearest_neighbours_Å": {"H–F": 0.99, "Cd–F": 2.26, "Cd–Cl": 2.71}, "neighbours": {"Cd": "5 F (1 at 2.26, 2 at 2.44 and 2 at 2.65 Å) and 4 Cl (1 at 2.71, 2 at 2.72 and 1 at 2.84 Å)", "H": "1 F at 0.99 Å, facing 1 F at 1.43 Å (F–H···F 175°)", "Cl": "4 Cd (1 at 2.71, 2 at 2.72 and 1 at 2.84 Å)", "F1": "1 H at 1.43 Å (bonded to another atom) and 3 Cd (1 at 2.26 and 2 at 2.44 Å)", "F2": "1 H at 0.99 Å and 2 Cd at 2.65 Å (Cd–F–Cd 96°)"}, "shortest_distances_of_other_pairs_Å": {"Cd–Cd": 3.81}, "lowest_mixture_of_other_formulas": [{"formula": "Cd(HF2)2", "space_group": "Fddd", "share_of_atoms": 0.7, "formation_energy_eV_per_atom": -2.056, "structure_is_from": "OQMD"}, {"formula": "CdCl2", "space_group": "R-3m", "share_of_atoms": 0.3, "formation_energy_eV_per_atom": -1.429, "structure_is_from": "the Materials Project"}], "energy_above_that_mixture_meV_per_atom": 43}, "notes_on_the_results": {"notes": ["DFT reaches this structure both by itself and after a learned potential has taken the relaxation's first steps. No distortion of lower symmetry was looked for, except any that an order of spins or orbitals brings, so the crystal may be unstable against one.", "The crystal's relaxation moved far from the starting structure.", "Through its 4 Cl and 5 F, Cd shares faces with 2 Cd, edges with 6 Cd, and corners with 2 Cd.", "The crystal's strongest bonds, judged by their lengths, formed layers before its relaxation, and now form a three-dimensional network. A bond that joins them, Cd–Cl, has shortened from 4.22 to 2.84 Å.", "No moments survive from a start with parallel spins.", "The band gap is indirect, from a point near k = (0.42, 0.36, −0.05) to Γ. The least direct gap lies at Γ. Here k is in the reciprocal axes of the conventional cell."]}, "run_times": {"relaxation_and_ground_state": ["The learned potential PET-MAD, first guess at the structure, which DFT may not use (10 atoms): 16 s on 4 vCPUs (AMD EPYC).", "r²SCAN+rVV10 single point, 2 runs (10 atoms, spin-polarised): 11 s (72 k-points) and 11 s (60 k-points) on 4 vCPUs (Intel Xeon).", "r²SCAN+rVV10 relaxation, 2 runs (10 atoms): 9 s (288 k-points, 2 steps) and 15 s (72 k-points, 12 steps) on 16 vCPUs (Intel Xeon).", "r²SCAN+rVV10 relaxation, 3 runs (10 atoms): from 9 s (72 k-points, 2 steps) to 20 s (50 k-points, 11 steps) on 4 vCPUs (Intel Xeon), summing to 38 s.", "r²SCAN+rVV10 single point with band energies (10 atoms, 72 k-points, bands at 161 k-points): 6 s on 16 vCPUs (Intel Xeon).", "r²SCAN+rVV10 single point with band energies, 3 runs (10 atoms, 72 k-points): from 8 s (bands at 26 k-points) to 8 s (bands at 6 k-points) on 4 vCPUs (Intel Xeon), summing to 24 s.", "Together these used 15 vCPU-minutes."]}}